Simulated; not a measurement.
{"formula": "RbPbScBr6", "space_group": "P-31c", "property": "refractive index and optical absorption", "method": {"name": "r²SCAN with spin–orbit coupling, by independent particles, with the shift that would give HSE06's gap without the coupling, and without excitons, local fields or phonons", "program": "dft", "known_error": "In our tests it missed 15 measured gaps of compounds of Tl, Pb or Bi by 0.4 eV on average, mostly too low, and eight refractive indices were 4% too high."}, "notes": ["Each transition is smeared by 0.1 eV, which limits how well an onset is placed.", "In our tests on five halides of Tl or Pb, HSE06's gap with the coupling was 0.4 to 1.0 eV narrower than the measured one.", "The remaining notes are on the crystal's structure and ground state.", "The gap of a halide in r²SCAN+rVV10 is typically 25 to 35% too narrow, by our tests.", "With spin–orbit coupling a gap in r²SCAN+rVV10 is usually too narrow, so it needn't be nearer the real one than the gap without."], "structure": {"cell": {"a": 7.457, "c": 13.78}, "sites": [["Rb", "2b", 0, 0, 0], ["Pb", "2c", "1/3", "2/3", 0.25], ["Sc", "2d", "2/3", "1/3", 0.25], ["Br", "12i", 0.036, 0.3905, 0.6358]], "relaxed_in": "r²SCAN+rVV10", "starting_structure": "a calculated one from the Alexandria database"}, "values": {"refractive_index_at_long_wavelengths": 1.9, "electronic_permittivity": 3.6, "refractive_index_at_589_nm": 1.97, "refractive_index_at_589_nm_by_polarisation": {"across c": 2.0, "along c": 1.9}, "birefringence_at_long_wavelengths": 0.078, "birefringence_at_589_nm": 0.101, "abbe_number": 16, "onset_of_direct_absorption_at_1_per_μm_eV": 4.07, "onset_above_band_gap_eV": 0.0, "onset_of_direct_absorption_at_10_per_μm_eV": 4.07, "direct_absorption_at_589_nm_per_μm": 0, "efficiency_of_an_ideal_solar_cell_0.5_μm_thick_by_direct_absorption_percent": 0.0}, "ground_state": {"method": "r²SCAN+rVV10", "program": "dft", "energy_above_hull_meV_per_atom": 41, "magnetic_order": "none"}, "notes_on_the_results": {"notes": ["Every transition is moved up by 0.87 eV, which without the coupling would make the least direct gap 4.29 eV, as in HSE06. The coupling narrows r²SCAN's least direct gap by 0.21 eV, to 3.21 eV, which the shift makes 4.07 eV. It narrows r²SCAN's band gap by 0.21 eV, and the same change turns the 4.29 eV in HSE06 into 4.07 eV.", "All polarisations reach 1 per μm together, at 4.07 eV.", "Up to 11 eV, the mean ε₂, smoothed by 0.1 eV, has peaks of 3.7 at 4.3 eV, 3.0 at 4.8 eV, 3.6 at 5.4 eV and 4.7 at 6.4 eV.", "Without the coupling, by the same functional and shift, absorption would reach 1 per μm at 4.29 eV, which is at its band gap of 4.29 eV; the spread between polarisations would be 0.36 eV; the index at 589 nm would be 1.94; the Abbe number would be 19.0; a film's efficiency would be 0.0%.", "HSE06's own gap with the coupling is 3.87 eV, where this spectrum takes 4.07."]}, "run_times": {"this_property": ["r²SCAN single point, 2 runs (18 atoms): 12 s (18 k-points) and 17 s (75 k-points) on 4 vCPUs (Intel Xeon).", "r²SCAN single point with band energies, 2 runs (18 atoms, 18 k-points): 11 s (bands at 29 k-points) and 12 s (bands at 25 k-points) on 16 vCPUs (Intel Xeon).", "HSE06 single point with band energies (18 atoms, 12 k-points, bands at 4 k-points): 51 s on 16 vCPUs (Intel Xeon).", "r²SCAN+SOC single point with band energies (18 atoms, 18 k-points, with a search for the band edges over many further k-points): 14 s on 16 vCPUs (Intel Xeon).", "r²SCAN+SOC single point with independent-particle optics (18 atoms, 48 k-points, 1,296-point k-mesh for the optics, 396 bands): 33 min on 16 vCPUs (Intel Xeon).", "r²SCAN single point with independent-particle optics (18 atoms, 48 k-points, 1,296-point k-mesh for the optics, 198 bands): 2.1 min on 16 vCPUs (Intel Xeon).", "r²SCAN single point with independent-particle optics (18 atoms, 32 k-points, 198 bands, k·p interpolation between the k-points): 92 s on 4 vCPUs (Intel Xeon).", "Together these used 9.9 vCPU-hours."]}}